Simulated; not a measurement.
{"formula": "C8H8CoN4O2S2", "space_group": "P2_1/c", "property": "Bader charges", "method": {"name": "r²SCAN+rVV10, with Bader's analysis of the density", "program": "our DFT code", "known_error": "In our tests on over 100 crystals, our DFT code's and VASP's mean charges of an element differed by 0.01 e in the median, and by about 0.3 e at most, in perchlorates, where our DFT code's match a calculation with all the electrons."}, "notes": ["Sites are numbered by element in the order of the structure's list, and are given only where an element's atoms differ by 0.05 e or more.", "A Bader charge is not an oxidation state: in a salt it's usually smaller, and in an alloy it also counts how the atoms share the space.", "Our own script averages the atoms' charges, and gives any maximum of the density on a bond between two like atoms of a non-metal or metalloid to those atoms.", "The remaining notes are on the crystal's structure and ground state.", "Without a U, the gap in r²SCAN+rVV10 of a compound with moments on an open d shell can be several times too narrow.", "r²SCAN+rVV10 can choose the wrong magnetic order, or give one to a crystal that really has none."], "values": {"mean_charges_e": {"Co": 1.35, "C": 0.38, "O": -0.63, "N": -1.06, "H": 0.09, "S": 0.18}, "charges_of_unlike_sites_e": {"C1": 0.02, "C2": 0.49, "C3": 0.49, "C4": 0.54, "N1": -0.7, "N2": -1.43, "H1": 0.08, "H2": 0.07, "H3": 0.05, "H4": 0.16}, "mean_basin_volumes_Å3": {"Co": 9.7, "C": 9.5, "O": 12.9, "N": 13.2, "H": 6.0, "S": 29.5}}, "structure": {"cell": {"a": 5.693, "b": 14.158, "c": 6.802, "beta": 96.58}, "sites": [["Co", "2a", 0, 0, 0], ["C", "4e", 0.2151, 0.1662, 0.4506], ["C", "4e", 0.366, 0.0813, 0.4741], ["C", "4e", 0.4094, 0.5821, 0.9277], ["C", "4e", 0.4809, 0.1091, 0.0147], ["O", "4e", 0.0665, 0.5066, 0.804], ["N", "4e", 0.2781, 0.5026, 0.8996], ["N", "4e", 0.2875, 0.0792, 0.9905], ["H", "4e", 0.05, 0.1527, 0.5128], ["H", "4e", 0.1694, 0.1834, 0.2946], ["H", "4e", 0.3068, 0.2257, 0.5257], ["H", "4e", 0.3288, 0.646, 0.865], ["S", "4e", 0.2509, 0.6507, 0.4529]], "relaxed_in": "r²SCAN+rVV10", "starting_structure": "a measured one from the Crystallography Open Database"}, "ground_state": {"method": "r²SCAN+rVV10", "program": "our DFT code", "energy_above_hull_meV_per_atom": 371, "magnetic_order": "antiferromagnetic"}, "run_times": {"this_property": ["Our DFT code, r²SCAN+rVV10 single point with Bader charges (100 atoms, 48 k-points, spin-polarised): 9.6 min on 16 vCPUs (AMD EPYC)."]}}